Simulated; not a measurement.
{"formula": "Sr3TeO4Br2", "space_group": "Amm2", "property": "refractive index and optical absorption", "method": {"name": "r²SCAN by independent particles, moved to HSE06's gap, without excitons, local fields, phonons or spin–orbit coupling", "program": "dft", "known_error": "In our tests on 54 crystals with direct gaps over 1.2 eV, it missed the refractive index measured below the gap by 3% on average, while Abbe numbers were about a quarter too high, and absorption near the edge was often only half the measured."}, "notes": ["Local fields, which are strong in a molecule or a molecular ion, would lower the index most along its bonds, and can halve the birefringence. If p, d or f levels of Te form a band edge, spin–orbit coupling mixes them, which can brighten a weak or forbidden transition, though not one that parity forbids, and can shrink the spread between polarisations.", "The remaining notes are on the crystal's structure and ground state.", "The gap in r²SCAN is typically 20 to 30% too narrow, by our tests."], "values": {"refractive_index_at_long_wavelengths": 1.85, "electronic_permittivity": 3.42, "refractive_index_at_589_nm": 1.88, "refractive_index_at_589_nm_by_polarisation": {"along a": 1.92, "along b": 1.92, "along c": 1.81}, "birefringence_at_long_wavelengths": 0.099, "birefringence_at_589_nm": 0.107, "abbe_number": 35, "onset_of_direct_absorption_at_1_per_μm_eV": 5.32, "onset_above_band_gap_eV": 0.74, "onset_of_direct_absorption_at_10_per_μm_eV": 5.5, "direct_absorption_at_589_nm_per_μm": 0, "efficiency_of_an_ideal_solar_cell_0.5_μm_thick_by_direct_absorption_percent": 0.0}, "structure": {"cell": {"a": 5.696, "b": 5.703, "c": 13.208}, "sites": [["Sr", "2a", 0, 0, 0], ["Sr", "2a", 0, 0, 0.3115], ["Sr", "2b", 0.5, 0, 0.5053], ["Te", "2b", 0.5, 0, 0.8435], ["Br", "2a", 0, 0, 0.6332], ["Br", "2b", 0.5, 0, 0.1448], ["O", "8f", 0.2714, 0.2292, 0.8991]], "relaxed_in": "r²SCAN", "starting_structure": "a calculated one, made by putting other elements into a structure from the Materials Project or the Crystallography Open Database and relaxing it with the learned potential PET-OMat"}, "ground_state": {"method": "r²SCAN", "program": "dft", "energy_above_hull_meV_per_atom": 0, "magnetic_order": "none"}, "notes_on_the_results": {"notes": ["Every transition is moved up by 0.94 eV, which makes the least direct gap 5.00 eV, as in HSE06. The band gap in HSE06 is 4.59 eV, and without phonons nothing is absorbed between the two.", "The transition across r²SCAN's least direct gap, at Γ, is forbidden or nearly so: its Kane energy 2|p|²/m is under 0.01 eV. The first transition at that point whose mean Kane energy is 1 eV or more lies 0.52 eV higher.", "Direct absorption that is under 1 per μm, but can still matter in a thick piece, begins at the least direct gap of 5.00 eV.", "Some polarisation reaches 1 per μm at 5.31 eV, and at 5.44 eV all of them do, a spread of 0.14 eV. By axis, it is first reached at 5.44 eV along a, 5.42 eV along b and 5.31 eV along c.", "Up to 12 eV, the mean ε₂, smoothed by 0.1 eV, has peaks of 2.2 at 6.0 eV, 4.3 at 7.6 eV, 5.0 at 8.2 eV and 5.2 at 9.9 eV.", "The onsets share the error of HSE06's gap. In our tests on crystals other than halides to which it gave 4 to 6 eV, HSE06 missed 14 measured band gaps by 0.4 eV on average, nearly always too narrow, and 28 edges of absorption by as much, either way."]}, "run_times": {"this_property": ["HSE06 single point with band energies (10 atoms, 36 k-points, bands at 4 k-points): 13 s on 16 vCPUs (AMD EPYC).", "r²SCAN single point with independent-particle optics (10 atoms, 96 k-points, 48-point k-mesh for the optics, 98 bands, k·p interpolation between the k-points): 98 s on 4 vCPUs (Intel Xeon).", "r²SCAN single point with independent-particle optics (10 atoms, 96 k-points, 1 k-point for the optics, 37 empty bands): 28 s on 4 vCPUs (Intel Xeon).", "Together these used 12 vCPU-minutes."]}}